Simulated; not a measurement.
{"formula": "HgMoO4", "space_group": "C2/c", "property": "Seebeck coefficient against doping and temperature", "of": {"carriers": "holes"}, "method": {"name": "Boltzmann equation at a constant relaxation time, on HSE06's bands with spin–orbit coupling, as our own script fitted them to its levels and r²SCAN's", "program": "The DFT code and BoltzTraP2 26.3.1", "known_error": "In our only tests with gaps over 1 eV in r²SCAN, on three oxides and TiCoSb, whose gaps reach 2.2 eV, it fell short of all 14 measured coefficients, typically by a third."}, "notes": ["BoltzTraP2 interpolated the bands from 607 k-points that symmetry leaves distinct, and misses further points near the edges by about 2 meV.", "Each mass is that of one parabolic band with as many holes and the same conductivity or Seebeck coefficient.", "The values without an axis are for grains of all orientations side by side. In so low a symmetry the axes are the conductivity's principal ones, which are found anew at each doping and temperature.", "While one sign of carrier conducts, the coefficient depends on how the relaxation time changes with energy, and not on its length. The second set of values has scattering in proportion to the density of states, which in doped crystals missed measurements by more, nearly always falling short, and sometimes had the wrong sign.", "Doping only moves the Fermi level in the static crystal's bands, which is crude at 10²¹ per cm³. Phonon drag and polarons are left out, and whether the crystal can be so doped or so heated isn't calculated.", "The remaining notes are on the crystal's structure and ground state.", "The gap in r²SCAN is typically 20 to 30% too narrow, by our tests."], "caution": "Some of these results are doubtful; see the notes after them.", "structure": {"cell": {"a": 11.279, "b": 6.135, "c": 5.139, "beta": 111.58}, "sites": [["Hg", "4c", 0.25, 0.25, 0], ["Mo", "4e", 0, 0.1911, 0.25], ["O", "8f", 0.0984, 0.0898, 0.0345], ["O", "8f", 0.113, 0.3633, 0.4706]], "relaxed_in": "r²SCAN", "starting_structure": "a measured one from the Crystallography Open Database"}, "values": {"net_doping_per_cm3": [1e+18, 1e+19, 1e+20, 1e+21], "seebeck_coefficient_microvolt_per_K": {"300 K": [611, 414, 226, 82], "600 K": [711, 513, 317, 141], "900 K": [761, 563, 366, 176]}, "seebeck_coefficient_with_scattering_by_density_of_states_microvolt_per_K": {"300 K": [546, 350, 171, 36], "600 K": [646, 448, 254, 87], "900 K": [700, 502, 305, 123]}, "seebeck_coefficient_by_axis_microvolt_per_K": {"best conducting": {"300 K": [610, 413, 226, 81], "600 K": [710, 512, 316, 138], "900 K": [758, 560, 362, 172]}, "second": {"300 K": [605, 408, 216, 92], "600 K": [726, 528, 332, 155], "900 K": [776, 578, 380, 189]}, "third": {"300 K": [621, 424, 234, 70], "600 K": [698, 500, 304, 132], "900 K": [754, 555, 358, 174]}}, "conductivity_over_relaxation_time_1e18_per_ohm_m_s": {"300 K": [0.019, 0.19, 1.8, 18], "600 K": [0.018, 0.18, 1.7, 16], "900 K": [0.016, 0.16, 1.6, 15]}, "conductivity_over_relaxation_time_by_axis_1e18_per_ohm_m_s": {"best conducting": {"300 K": [0.035, 0.35, 3.4, 33], "600 K": [0.032, 0.32, 3.2, 30], "900 K": [0.029, 0.29, 2.9, 27]}, "second": {"300 K": [0.011, 0.11, 1.1, 11], "600 K": [0.011, 0.11, 1.1, 11], "900 K": [0.01, 0.1, 1.0, 10]}, "third": {"300 K": [0.01, 0.1, 1.1, 8.7], "600 K": [0.0093, 0.093, 0.92, 7.9], "900 K": [0.008, 0.08, 0.79, 7.1]}}, "fermi_level_below_the_valence_band_top_eV": {"300 K": [-0.12, -0.06, 0.01, 0.13], "600 K": [-0.29, -0.17, -0.05, 0.11], "900 K": [-0.5, -0.32, -0.14, 0.07]}, "conductivity_mass_in_electron_masses": {"300 K": [1.5, 1.5, 1.5, 1.6], "600 K": [1.6, 1.6, 1.6, 1.7], "900 K": [1.8, 1.8, 1.8, 1.9]}, "seebeck_mass_in_electron_masses": {"300 K": [2.5, 2.5, 2.6, 2.9], "600 K": [2.7, 2.7, 2.7, 2.8], "900 K": [2.6, 2.6, 2.6, 2.6]}, "highest_power_factor_over_relaxation_time_1e10_W_per_m_K2_s": {"300 K": 12, "600 K": 32, "900 K": 45}, "doping_at_that_power_factor_per_cm3": {"300 K": 4e+20, "600 K": 9e+20, "900 K": 1e+21}, "seebeck_coefficient_at_that_power_factor_microvolt_per_K": {"300 K": 122, "600 K": 146, "900 K": 176}, "gap_of_these_bands_eV": 3.52}, "ground_state": {"method": "r²SCAN", "program": "dft", "energy_above_hull_meV_per_atom": 0, "magnetic_order": "none"}, "notes_on_the_results": {"notes": ["The bands are r²SCAN's, corrected by a fit to HSE06's own levels at 42 k-points. Near the edges the fit misses a point that is left out of it by about 4 meV, on average.", "The bands have a gap of 3.52 eV, against a gap of 2.54 eV in r²SCAN with spin–orbit coupling.", "Within 0.3 eV of their top, the valence bands have maxima at a point near k = (1.06, 0, −0.46) (2 valleys). Here k is in the reciprocal axes of the conventional cell. Valleys with a barrier of under 15 meV between them count as one.", "The highest power factor is sought among the dopings of 10¹⁷ to 10²¹ per cm³ that give the coefficient the carriers' own sign, and leave the Fermi level within 0.5 eV of the gap. At 900 K it is still rising at one of those limits."]}, "run_times": {"this_property": ["r²SCAN+SOC single point with band energies, 11 runs (12 atoms, 60 k-points): from 8 s (bands at 4 k-points) to 24 s (bands at 100 k-points) on 16 vCPUs (AMD EPYC), summing to 3.0 min.", "Gaussian-process model of a hybrid's correction to the bands, 3 runs: 2 to 3 s each on 4 vCPUs (AMD EPYC), summing to 7 s.", "HSE06+SOC single point with band energies, 2 runs (12 atoms, 30 k-points, light settings): 44 s (bands at 12 k-points) and 76 s (bands at 18 k-points) on 16 vCPUs (AMD EPYC).", "BoltzTraP2, band interpolation and Boltzmann transport (12 atoms, 10 bands, 607 irreducible k-points): 34 s on 4 vCPUs (AMD EPYC).", "BoltzTraP2, band interpolation and search for valleys (12 atoms, 10 bands, 607 irreducible k-points): 27 s on 4 vCPUs (AMD EPYC).", "Together these used 84 vCPU-minutes."]}}